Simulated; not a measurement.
{"reaction": "[WO₂(OH)₂(H₂O)₂] + Cl⁻ + H⁺ ⇌ [WO₂Cl(OH)(H₂O)₂] + H₂O", "what": "Exchange of hydroxide, oxide or water for Cl⁻, and a proton, to give W(VI) with 1 × chloride, at a net charge of 0", "ligand": {"name": "chloride", "as_a_neutral_molecule": "HCl", "SMILES_without_its_movable_protons,_and_with_its_donors_numbered": "[Cl-:1]"}, "about": "An equilibrium in water at 25 °C and infinite dilution, of the sort that decides what wet etches, cleans and polishes dissolve and keep in solution. A complex here has one central atom, and is given in its lowest form found, with whatever number of bound waters that has. Ions and ligands are crossed to fill series, so many of these species would really precipitate, polymerise or react further, or form too slowly to be seen, and none of that is considered.", "series": ["Exchange of hydroxide, oxide or water for Cl⁻, and a proton, to give M(VI) with 1 × chloride, at a net charge of 0", "Exchange of hydroxide, oxide or water for L, with a charge of −1, and a proton, to give W(VI) with 1 × L, at a net charge of 0", "Exchange of hydroxide, oxide or water for Cl⁻, and a proton, to give W(VI) with n × chloride, at a net charge of 0", "Exchange of hydroxide, oxide or water for Cl⁻, and a proton, to give W(VI) with 1 × chloride, at a net charge of q"], "method": {"solvent": "There are two models of the water, both inside a continuum. The fuller one gives each solute 12 explicit outer waters, beyond any that are bound to its centre. The other has no outer waters. The continuum has no hydrogen bonds, and hydrates small or highly charged ions too weakly, so without outer waters a reaction that neutralises charge is often too favourable by many powers of ten.", "structures": "The learned potential OrbMol-v2, with a cheap continuum and corrections from DFT, searched the number of bound waters, the donors, the protons' places, the shape and the conformation. The lowest forms were then relaxed in B3LYP-D4 by PySCF, in C-PCM water with SMD's radii, with def2-SVP on H to F, def2-TZVP on heavier atoms (less the main groups' f functions), and diffuse functions on N, chalcogens and halogens. They were ranked by their free energy in ωB97M-V, the main method, less 8 kJ/mol for each bound water, which is our estimate of its gain from outer waters. The lowest was given outer waters, as were any close second and any likely form with one or two more bound waters, which may last only among outer ones. The lowest of those was then taken, by that method and the potential's vibrations, or by DFT's own where those were in doubt. It's used in every method. The model with no outer waters uses the form from which that cluster was begun, which needn't be its own lowest. Except under its clusters, a species is described below as it is with no outer waters.", "outer_waters": "The learned potential searched about 250 arrangements of the outer waters on that form, and B3LYP-D4 relaxed the whole of the likeliest cluster in which the solute keeps its protons and ligands. Its vibrations are from one-sided differences of DFT's forces, less the potential's estimate of their anharmonic error. A solute X has the chemical potential of X(H₂O)₁₂, less that of (H₂O)₁₂ at a twelfth of the liquid's concentration. One minimum so stands for the liquid's many arrangements. Bound waters may come off as it relaxes, which leaves more than 12 outer ones, and those further ones are subtracted at water's own chemical potential. The solute's conformation isn't searched again among the waters, so it may keep an inner hydrogen bond that they would really open. A free ligand, or an ion with only water's ligands, usually has the mean of two or three independent searches. Any CCSD(T) value with outer waters is ωB97M-V's, plus what CCSD(T) changes in the reaction without them, in which each proton is for this counted as H₃O⁺ less H₂O. There is none if a species has another form among the waters.", "free_energies": "All methods share the terms for nuclear motion: a rigid rotor with B3LYP-D4's unscaled harmonic vibrations, from differences of its forces, with Grimme's free-rotor entropy for modes under about 100 cm⁻¹. Small imaginary wavenumbers, which waters' nearly free turns often give, count as real. The terms include the spin's multiplicity and the symmetry number, which for a complex and its clusters is that of its donors on the nearest ideal polyhedron, halved if it's chiral and its ligand isn't. A linear complex has the whole molecule's, if that is larger. Other forms, conformers and orbital degeneracy aren't counted. Solutes are at 1 mol/L, and water is the pure liquid.", "stand_ins": "So it searched again, with a closed-shell element standing in for the centre, for the outer waters of [WO₂(OH)₂(H₂O)₂], and for the outer waters of [WO₂Cl(OH)(H₂O)₂]. DFT relaxed both results with the real element, and the second was taken if it was clearly lower or a new form.", "energies": "Final energies are single points by PySCF, in the def2-TZVPD basis with density fitting, in SMD's continuum of water at 25 °C, with SMD18's radii for Br and I and at least 2 Å for each metal. Elements past Kr have def2's scalar-relativistic core potentials, and there is no other relativity, no spin–orbit coupling and no counterpoise correction. The second continuum is C-PCM, with 1.2 times the van der Waals radii (1.32 Å for H, and at least 2.4 Å for metals) and no surface tensions. The values in a vacuum are on the same structures. There most ions with two or more negative charges don't bind their last electrons, which only the basis holds in. CCSD(T) is a composite estimate of its basis limit in a vacuum, with ωB97M-V's solvation energy added: Hartree–Fock in quadruple zeta, MP2's correlation extrapolated from triple and quadruple zeta (both by PySCF), and Psi4's DLPNO-CCSD(T) less its local MP2 in triple zeta, with its normal cut-offs, but for a tight one on pairs and looser ones on triples. The bases are jun-cc-pV(n+d)Z for H, B to F and Al to Cl, cc-pwCVnZ for the d block, and aug-cc-pwCVnZ less its highest diffuse shell for the heavier p block, with core potentials from Cu on. The d block's outer cores and the heavier p block's d shells are correlated, and other cores are frozen. On 14 small reactions of ours, the local approximation was 0.014 eV (0.6% of their mean size) from canonical CCSD(T) on average, and at most 0.04 eV (3%), and bound every complex a little too weakly. The local approximation can err more for a metal's oxo ions than for other species. On seven such reactions it was within 0.04 eV of canonical CCSD(T) for four, and off by 1.0, 2.2 and 2.3 powers of ten for the rest, the last being for HMnO₄'s pKa with no outer waters, which it puts at −2.0 against the canonical −4.3 (about 50% off).", "water": "With outer waters, a water molecule's chemical potential is the step from (H₂O)₁₂ to (H₂O)₁₃, by the means of about 16 searches of each. Without them, it's that of one molecule in the continuum, at 55.34 mol/L.", "protons": "With outer waters, the proton's chemical potential is calculated, as the step from (H₂O)₁₂ to H⁺(H₂O)₁₂. Without them it isn't calculated: its hydration free energy is −1112.5 kJ/mol, which Tissandier and colleagues derived from measurements (as given by Kelly, Cramer and Truhlar, J. Phys. Chem. B 111, 408).", "properties": "Charges, spins and Wiberg's bond orders are of ωB97M-V's orbitals in SMD, in intrinsic atomic orbitals that are built on the free atoms' Hartree–Fock orbitals. The frontier levels are that calculation's too, where the lowest empty one is often a diffuse state, and the dipole is about the centre of mass.", "tests": "Of 464 species that were searched again with twice the starts, 13 came out over 14 kJ/mol lower with outer waters, which is 2.5 powers of ten in a constant, and 13 as much higher. The largest fall was 25 kJ/mol. Of 925 searches of outer waters on ions that had several, 1 ended over 25 kJ/mol above their middle one, or the lower of two. Such a stray is left out, but wouldn't be noticed in a complex with a ligand, which nearly always has only one. In 189 reactions with no outer waters, ωB97M-V/def2-QZVPPD was 2.9 kJ/mol from the main method on average (4.2% of their free energies' mean size). In 189 reactions with no outer waters, ωB97M-V by Psi4 was 0.9 kJ/mol from the main method on average (1.3% of their free energies' mean size).", "runs": "The runs below include those on rival forms, whose warnings needn't apply to the forms that are used."}, "results": [{"model": "with 12 outer waters", "equation": "[WO₂(OH)₂(H₂O)₂] + Cl⁻ + H⁺ ⇌ [WO₂Cl(OH)(H₂O)₂] + H₂O", "known_error": "We found too few measured constants of this sort to check it. As a rough guide, this is the check of our binding constants. Against 553 binding constants that were measured, or follow from measured constants, ωB97M-V's values with 12 outer waters were 2.5 powers of ten off on average (50% of their mean size), with a mean error of +1.8.", "scatter": "Independent searches of one solute's outer waters scatter by about 6 kJ/mol, which here is a standard deviation of about 1.3 in the value.", "log₁₀ K of exchange": {"ωB97M-V": -2.5, "PBE0-D3(BJ)": -2.9, "r²SCAN-D4": -4.2, "CCSD(T)": -0.2}, "agreement": "The 4 methods agree in sign, and span 4.0, or 160% of ωB97M-V's value. They share the structures and the model of the water, whose errors aren't in that spread."}, {"model": "with no outer waters", "equation": "[WO₂(OH)₂(H₂O)₂] + Cl⁻ + H⁺ ⇌ [WO₂Cl(OH)(H₂O)₂] + H₂O", "known_error": "We found too few measured constants of this sort to check it. As a rough guide, this is the check of our binding constants. Against 553 binding constants that were measured, or follow from measured constants, ωB97M-V's values with no outer waters were 9.3 powers of ten off on average (185% of their mean size), with a mean error of +9.3.", "log₁₀ K of exchange": {"ωB97M-V": 3.0, "PBE0-D3(BJ)": 6.3, "r²SCAN-D4": 4.8, "LC-ωPBE-D3(BJ)": 6.2, "CCSD(T)": 6.9}, "agreement": "The 5 methods agree in sign, and span 3.9, or 130% of ωB97M-V's value. They share the structures and the model of the water, whose errors aren't in that spread.", "in_another_continuum": {"ωB97M-V in C-PCM": -0.1}}], "free_energy's_parts_kJ_per_mol": {"ωB97M-V energy in a vacuum": -1453.7, "ωB97M-V SMD solvation": 278.8, "the protons' cited hydration": 1112.5, "B3LYP-D4 nuclear motion, with spin and symmetry": 45.4, "total with no outer waters": -17.0, "ωB97M-V change to the model with outer waters": 31.1, "total with 12 outer waters": 14.1}, "species": [{"species": "[WO₂(OH)₂(H₂O)₂]", "spin": "singlet", "coordination_number": 6, "shape": "distorted octahedral", "opposite_each_other": ["H₂O and O", "H₂O and O"], "bonds_to_the_centre": [{"donor": "O", "B3LYP-D4_lengths_Å": [1.736, 1.736], "ωB97M-V_bond_orders": [1.66, 1.66]}, {"donor": "OH", "B3LYP-D4_lengths_Å": [1.942, 1.942], "ωB97M-V_bond_orders": [0.75, 0.75]}, {"donor": "H₂O", "B3LYP-D4_lengths_Å": [2.368, 2.371], "ωB97M-V_bond_orders": [0.2, 0.2]}], "ωB97M-V_charges_e": {"W": 2.06, "O, on average": -0.73, "OH, on average": -0.44, "H₂O, on average": 0.14}, "most_positive_proton": {"on": "O", "ωB97M-V_charge_e": 0.435, "B3LYP-D4_bond_length_Å": 0.972}, "ωB97M-V_levels_eV": {"highest filled": -10.735, "lowest empty": 0.649}, "ωB97M-V_dipole_D": 15.81, "ωB97M-V_SMD_solvation_energy_kJ_per_mol": -199.1, "CCSD_T1_diagnostic": 0.0209, "B3LYP-D4_zero_point_energy_kJ_per_mol": 213.3, "symmetry_number": 2, "searched": {"relaxations by the learned potential": 264, "constitutions ranked by DFT": 16, "forms that DFT began to relax": 6}, "other_forms": [{"form": "[WO₂(OH)₂(H₂O)]", "spin": "singlet", "shape": "trigonal bipyramidal", "donors": {"O": 2, "OH": 2, "H₂O": 1}, "free_energy_above_it_with_no_outer_waters_kJ_per_mol": {"ωB97M-V": 1.0, "PBE0-D3(BJ)": -3.0, "r²SCAN-D4": 3.3, "LC-ωPBE-D3(BJ)": -0.4}}, {"form": "[WO₂(OH)₂]", "spin": "singlet", "shape": "tetrahedral", "donors": {"O": 2, "OH": 2}, "free_energy_above_it_with_no_outer_waters_kJ_per_mol": {"ωB97M-V": 2.8, "PBE0-D3(BJ)": -4.5, "r²SCAN-D4": 8.2, "LC-ωPBE-D3(BJ)": -1.0}}], "its_clusters_with_outer_waters": [{"hydrogen_bonds_given_to_the_outer_waters": 6, "hydrogen_bonds_taken_from_them": 5, "ωB97M-V_charge_on_them_e": 0.2, "B3LYP-D4_bonds_to_the_centre_Å": {"O": [1.749, 1.761], "OH": [1.928, 1.93], "H₂O": [2.247, 2.318]}, "ωB97M-V_chemical_potential_less_that_with_no_outer_waters_kJ_per_mol": -12.8}, {"hydrogen_bonds_given_to_the_outer_waters": 4, "hydrogen_bonds_taken_from_them": 5, "ωB97M-V_charge_on_them_e": 0.04, "B3LYP-D4_bonds_to_the_centre_Å": {"O": [1.741, 1.744], "OH": [1.932, 1.949], "H₂O": [2.291, 2.396]}, "ωB97M-V_chemical_potential_less_that_with_no_outer_waters_kJ_per_mol": 10.9}, {"hydrogen_bonds_given_to_the_outer_waters": 6, "hydrogen_bonds_taken_from_them": 6, "ωB97M-V_charge_on_them_e": 0.17, "B3LYP-D4_bonds_to_the_centre_Å": {"O": [1.741, 1.758], "OH": [1.93, 1.941], "H₂O": [2.297, 2.316]}, "ωB97M-V_chemical_potential_less_that_with_no_outer_waters_kJ_per_mol": -12.2}]}, {"species": "Cl⁻", "spin": "singlet", "ωB97M-V_most_negative_donor's_charge_e": -1.0, "ωB97M-V_levels_eV": {"highest filled": -8.9, "lowest empty": 2.17}, "ωB97M-V_dipole_D": 0.0, "ωB97M-V_SMD_solvation_energy_kJ_per_mol": -269.7, "CCSD_T1_diagnostic": 0.0066, "B3LYP-D4_zero_point_energy_kJ_per_mol": 0.0, "symmetry_number": 1, "its_clusters_with_outer_waters": [{"hydrogen_bonds_given_to_the_outer_waters": 0, "hydrogen_bonds_taken_from_them": 4, "ωB97M-V_charge_on_them_e": -0.25, "ωB97M-V_chemical_potential_less_that_with_no_outer_waters_kJ_per_mol": -32.2}, {"hydrogen_bonds_given_to_the_outer_waters": 0, "hydrogen_bonds_taken_from_them": 4, "ωB97M-V_charge_on_them_e": -0.27, "ωB97M-V_chemical_potential_less_that_with_no_outer_waters_kJ_per_mol": -30.5}, {"hydrogen_bonds_given_to_the_outer_waters": 0, "hydrogen_bonds_taken_from_them": 4, "ωB97M-V_charge_on_them_e": -0.26, "ωB97M-V_chemical_potential_less_that_with_no_outer_waters_kJ_per_mol": -31.9}]}, {"species": "[WO₂Cl(OH)(H₂O)₂]", "spin": "singlet", "coordination_number": 6, "shape": "distorted octahedral", "opposite_each_other": ["Cl and OH", "H₂O and O", "H₂O and O"], "bonds_to_the_centre": [{"donor": "Cl", "B3LYP-D4_lengths_Å": [2.411], "ωB97M-V_bond_orders": [0.62]}, {"donor": "O", "B3LYP-D4_lengths_Å": [1.727, 1.729], "ωB97M-V_bond_orders": [1.73, 1.7]}, {"donor": "OH", "B3LYP-D4_lengths_Å": [1.92], "ωB97M-V_bond_orders": [0.8]}, {"donor": "H₂O", "B3LYP-D4_lengths_Å": [2.317, 2.344], "ωB97M-V_bond_orders": [0.23, 0.21]}], "ωB97M-V_charges_e": {"W": 1.95, "Cl": -0.51, "H₂O, on average": 0.15, "O, on average": -0.67, "OH": -0.39}, "most_positive_proton": {"on": "O", "ωB97M-V_charge_e": 0.441, "B3LYP-D4_bond_length_Å": 0.972}, "ωB97M-V_levels_eV": {"highest filled": -10.761, "lowest empty": 0.318}, "ωB97M-V_dipole_D": 14.19, "ωB97M-V_SMD_solvation_energy_kJ_per_mol": -159.2, "CCSD_T1_diagnostic": 0.0205, "B3LYP-D4_zero_point_energy_kJ_per_mol": 183.7, "symmetry_number": 1, "searched": {"relaxations by the learned potential": 264, "constitutions ranked by DFT": 10, "forms that DFT began to relax": 7}, "other_forms": [{"form": "[WO₂Cl(OH)(H₂O)]", "spin": "singlet", "shape": "trigonal bipyramidal", "donors": {"Cl": 1, "H₂O": 1, "O": 2, "OH": 1}, "free_energy_above_it_with_no_outer_waters_kJ_per_mol": {"ωB97M-V": 19.1, "PBE0-D3(BJ)": 13.7, "r²SCAN-D4": 18.8, "LC-ωPBE-D3(BJ)": 18.5}}], "B3LYP-D4_harmonic_wavenumbers_cm⁻¹": "95 144 149 158 173 174 187 198 248 272 281 295 308 320 349 374 472 605 618 627 752 908 980 1567 1587 3735 3740 3766 3813 3815", "B3LYP-D4_atoms_Å": "W 0.000 0.000 0.000; Cl -2.124 1.103 0.288; O 0.073 0.648 2.223; O 0.892 1.390 -0.504; O -0.411 -0.809 -1.472; O 1.477 -1.034 0.659; O -1.134 -1.747 1.076; H -1.984 -2.025 0.696; H 1.309 -1.971 0.856; H -0.729 0.921 2.698; H -1.279 -1.673 2.034; H 0.562 0.055 2.819", "its_clusters_with_outer_waters": [{"hydrogen_bonds_given_to_the_outer_waters": 5, "hydrogen_bonds_taken_from_them": 3, "ωB97M-V_charge_on_them_e": 0.29, "B3LYP-D4_bonds_to_the_centre_Å": {"Cl": [2.442], "O": [1.733, 1.737], "OH": [1.904], "H₂O": [2.285, 2.296]}, "ωB97M-V_chemical_potential_less_that_with_no_outer_waters_kJ_per_mol": -7.1}], "the_first_cluster's_B3LYP-D4_atoms_Å": "W 0.000 0.000 0.000; Cl -2.007 1.388 -0.098; O 0.878 2.103 0.279; O 0.351 0.126 -1.696; O -0.873 -1.490 0.145; O 1.720 -0.513 0.637; O -0.318 0.384 2.230; H -1.080 0.942 2.560; H 1.820 -1.134 1.432; H 0.364 2.844 0.710; H 0.487 0.750 2.699; H 1.758 2.091 0.717; O 1.272 5.879 -0.149; H 1.993 6.248 0.384; H 0.727 5.359 0.485; O 0.027 3.491 4.022; H 0.235 4.075 4.767; H 0.740 2.807 3.986; O 5.332 0.601 3.055; H 4.717 1.004 2.393; H 5.775 1.353 3.477; O 2.035 3.737 -1.762; H 1.546 3.053 -1.262; H 1.826 4.560 -1.260; O -0.296 4.198 1.417; H -0.189 4.057 2.392; H -1.252 4.257 1.265; O 4.479 2.849 -0.891; H 3.644 3.245 -1.253; H 5.040 3.604 -0.660; O -2.161 1.927 3.389; H -1.503 2.584 3.715; H -2.705 2.412 2.750; O 2.044 -2.132 2.668; H 2.531 -1.630 3.361; H 1.134 -2.241 3.030; O 1.768 1.469 3.516; H 2.235 0.790 4.056; H 2.404 1.687 2.804; O 3.453 1.545 1.252; H 3.892 2.002 0.486; H 3.080 0.702 0.908; O 3.352 -0.533 4.522; H 3.602 -0.802 5.419; H 4.170 -0.162 4.099; O -0.606 -2.105 3.478; H -0.718 -1.958 4.429; H -0.624 -1.207 3.077"}], "run_times": ["a search by a learned potential (OrbMol-v2, with a cheap continuum), with single points by B3LYP-D4 in C-PCM water in PySCF, 3 runs (3 to 15 atoms): 18 to 115 s each on 8 vCPUs (AMD EPYC, Intel Xeon).", "relaxation of the likeliest forms by B3LYP-D4 in C-PCM water, in PySCF, 2 runs (12 to 13 atoms): 242 to 356 s each on 8 vCPUs (AMD EPYC).", "a search by a learned potential (OrbMol-v2, with a cheap continuum), with single points and forces by B3LYP-D4 in C-PCM water in PySCF, 2 runs (15 to 16 atoms): 152 to 161 s each on 8 vCPUs (AMD EPYC).", "relaxation of the likeliest forms by B3LYP-D4 in C-PCM water, in PySCF, 2 runs (3 to 6 atoms): 17 to 61 s each on 4 vCPUs (AMD EPYC).", "vibrations by B3LYP-D4 in C-PCM water, in PySCF, 4 runs (3 to 10 atoms): 5 to 236 s each on 4 vCPUs (AMD EPYC).", "def2-TZVPD single points in PySCF, in four functionals in SMD water, and in ωB97M-V also in C-PCM and a vacuum, 10 runs (1 to 13 atoms): 9 to 300 s each on 4 vCPUs (AMD EPYC).", "vibrations by B3LYP-D4 in C-PCM water, in PySCF, 2 runs (12 to 13 atoms): 138 to 216 s each on 16 vCPUs (AMD EPYC, Intel Xeon).", "a search for forms with more bound waters by a learned potential (OrbMol-v2, with a cheap continuum), with single points by B3LYP-D4 in C-PCM water in PySCF, 2 runs (15 to 16 atoms): 41 to 46 s each on 8 vCPUs (AMD EPYC).", "a search of outer waters by a learned potential (OrbMol-v2, with a cheap continuum), 7 runs (37 to 49 atoms): 419 to 1,088 s each on 32 vCPUs (AMD EPYC, Intel Xeon).", "relaxation with outer waters by B3LYP-D4 in C-PCM water, in PySCF, 11 runs (37 to 49 atoms): 310 to 1,689 s each on 16 vCPUs (AMD EPYC, Intel Xeon).", "a search of outer waters by a learned potential (OrbMol-v2, with a cheap continuum), with a closed-shell stand-in for the centre, 4 runs (48 to 49 atoms): 1,141 to 1,576 s each on 32 vCPUs (AMD EPYC).", "vibrations with outer waters by B3LYP-D4 in C-PCM water, in PySCF, 11 runs (37 to 49 atoms): 642 to 1,751 s each on 32 vCPUs (AMD EPYC).", "def2-TZVPD single points in PySCF, in three functionals in SMD water, 4 runs (48 to 49 atoms): 853 to 1,209 s each on 16 vCPUs (AMD EPYC, Intel Xeon).", "single point by B3LYP-D4 in C-PCM water, in PySCF (1 atoms): 11 s on 4 vCPUs (AMD EPYC).", "def2-TZVPD single points in PySCF, in three functionals in SMD water, 3 runs (37 atoms): 535 to 639 s each on 8 vCPUs (AMD EPYC, Intel Xeon)."]}